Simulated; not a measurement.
{"step": "CH3CCHCCH2* → CH2CCHCCH2* + H*", "face": "RuAl(100)", "about": "Part of a network of reactions for the thermal atomic layer deposition of RuAl on itself. The slab was cut from the crystal at rev-vdW-DF2's lattice (a = 2.993 Å), and is 8.8 Å thick, with its lowest 57% of atoms held and Al outermost. In rev-vdW-DF2 it had the lowest surface energy of 8 endings of 5 low-index faces that aren't polar, each in its smallest cell, at chemical potentials midway between those of the film's equilibria with its two neighbouring solids. In rev-vdW-DF2's tests of this slab with Cl, CO and an adatom, a finer k-mesh than the energies' moved an energy of adsorption by up to 0.02 eV (0.9%), a wider cell (where the site was the same) by 0.02 eV (0.9%), and more held layers by 0.02 eV (1.2%), where the percentages are of those energies' mean size.", "method": "Plane-wave PAW DFT in our DFT code. rev-vdW-DF2 made the structures and vibrations, from starts that learned potentials proposed, and r²SCAN+rVV10, optB88-vdW and RPBE are single points on those structures. optB88-vdW is close kin to rev-vdW-DF2, so their agreement shows little, and RPBE has no dispersion, so it binds large fragments too weakly. A star marks what is adsorbed. Each fragment is alone in its cell on a clean face, where a film that grows is crowded and rough. Energies are electronic, with no zero-point energy unless they say so. The slab is Al48Ru36, with its lowest 48 atoms held, in a cell of 1.07 nm² by 25 Å, with a dipole correction. Its k-mesh is 2×2 shifted for structures and 3×3 for energies, which are extrapolated from a Gaussian smearing of 0.2 eV. Each energy had a search for lower electronic states. rev-vdW-DF2's also tested for a magnet, and the other methods have spin only where it found one. Wavenumbers are with the slab held still, so by the reduced mass the stretch of a bond to one of its atoms is too low, by up to about half where that atom is much the lighter. Reactants and products are each at their lowest found, and apart, from runs that aren't among those timed here. Atoms count as bonded within 1.22 times the sum of their covalent radii plus 0.1 Å, and hollows of different stacking aren't told apart.", "search": "The learned potential PET-MAD began 18 scans and 40 guesses with the bonds half made, and refined the lowest, which it also tried at 24 other places. Another learned potential climbed from 32 copies of the lowest tops. DFT tried 4 of the lowest paths, and a lower one may exist. Moves between sites and conformers are taken to be faster than the step. One calculator jumped between all these structures, which is the likely cause of any warning on its trajectory's energy.", "known_errors": ["Against 15 barriers of small molecules on Ru, Rh, Ir and NiAl, derived from measurements (three are those of functionals that match molecular beams, one of them RPBE), the mean absolute error was 0.41 eV (46% of the mean size) in rev-vdW-DF2, 0.50 (55%) in r²SCAN+rVV10, 0.35 (39%) in optB88-vdW and 0.16 (18%) in RPBE. On average rev-vdW-DF2 put the 7 from the gas 0.56 eV (77%) too low, the 5 splittings on the surface 0.29 eV (31%) too low and the 3 recombinations 0.28 eV (22%) too high. In rev-vdW-DF2, 29 differences between them of over 0.2 eV (0.87 on average) were 58% off, and 86% had the right sign. So rev-vdW-DF2 missed our pass mark (0.2 eV and 25%, with differences under 50% off and 85% right in sign). RPBE met it. Trends between faces are barely tested. No measured case had a halogen, a precursor or a large ligand, or was on Mo or a silicide.", "A random 162 steps were searched again on PET-MAD alone, about three times as hard and from another seed. In rev-vdW-DF2 its top was over 0.1 eV lower (about 14% of a typical barrier) in 24, and that much higher in 11. Only 10 of the lower ones were converged saddles that lead to the products, and those were at most 0.5 eV lower.", "As a test of the program alone, VASP made r²SCAN+rVV10 single points on the same structures for 1099 steps of smaller fragments without spin. Its barriers differed from our DFT code's by a mean 0.004 eV (0.6% of their mean size), and by at most 0.03."], "outcome": "The top is a saddle that was converged on DFT's forces, with a negative curvature along its mode. DFT relaxations from its two sides gave the structures before and after it. Those could stop at 0.05 eV/Å, so either may be a shelf and no true minimum.", "top_above_the_reactants_eV": {"rev-vdW-DF2": 1.36, "r²SCAN+rVV10": 1.55, "optB88-vdW": 1.38, "RPBE": 1.59, "range": "0.23 eV, 16% of their mean size (0.19 eV without RPBE)"}, "reaction_energy_eV": {"rev-vdW-DF2": 0.61, "r²SCAN+rVV10": 0.82, "optB88-vdW": 0.56, "RPBE": 0.72, "range": "0.26 eV, 38% of their mean size (0.26 eV without RPBE)", "signs": "agree"}, "rates": {"about": "By transition-state theory, at kT/h over the highest in free energy of the top and the two sides, with no tunnelling, diffusion or count of equivalent paths. Where two fragments meet, a constant is per site, and is to be multiplied by both coverages. The adsorbate's atoms vibrate harmonically on a rigid slab, with imaginary modes and those under 50 cm⁻¹ raised to that, which understates the entropy of what is loosely bound.", "°C": [200, 300, 400], "forward": {"rev-vdW-DF2_zero_point_change_to_the_top_eV": -0.19, "rev-vdW-DF2_prefactor_over_the_top_at_300_°C_per_s": "4.9e+11", "log10_rate_constant_per_s": {"rev-vdW-DF2": [-0.8, 1.4, 3.0], "r²SCAN+rVV10": [-2.8, -0.3, 1.6], "optB88-vdW": [-1.0, 1.3, 2.9], "RPBE": [-3.2, -0.6, 1.3], "range": [2.4, 2.0, 1.7], "range_without_RPBE": [2.0, 1.7, 1.4]}}, "backward": {"rev-vdW-DF2_zero_point_change_to_the_top_eV": -0.04, "rev-vdW-DF2_prefactor_over_the_top_at_300_°C_per_s": "2.8e+12", "log10_rate_constant_per_s": {"rev-vdW-DF2": [4.8, 6.2, 7.1], "r²SCAN+rVV10": [5.1, 6.4, 7.3], "optB88-vdW": [4.1, 5.6, 6.7], "RPBE": [3.7, 5.2, 6.3], "range": [1.4, 1.2, 1.0], "range_without_RPBE": [1.0, 0.8, 0.6]}}}, "in_rev-vdW-DF2": {"apart": {"CH3CCHCCH2*": "C to 1 Al (×2)", "CH2CCHCCH2*": "C to 1 Al (×3)", "H*": "H to 1 Al"}, "along_the_path": {"before": {"eV_against_the_top_on_the_structures_mesh": -1.3, "parting_C8–H9_Å": 1.1, "bonded": "C to 1 Al (×3)"}, "top": {"eV_against_the_top_on_the_structures_mesh": 0.0, "parting_C8–H9_Å": 1.79, "bonded": "C to 1 Al (×3); H to 1 Al"}, "after": {"eV_against_the_top_on_the_structures_mesh": -0.54, "parting_C8–H9_Å": 3.37, "bonded": "C to 1 Al (×3); H to 1 Al"}}, "at_the_top": {"bonds_to_the_slab_Å": {"C1–Al(s)": [2.08], "C4–Al(s)": [2.04], "C7–Al(s)": [1.98], "H9–Al(s)": [1.74]}, "own_bonds_Å": {"C1–C4": 1.46, "C4–C5": 1.41, "C5–C7": 1.41, "C7–C8": 1.39}, "bader_charge_e": -2.47, "bader_charges_e": {"C1": -0.55, "C4": -0.67, "C5": -0.06, "C7": -0.61, "C8": -0.05}, "work_function_eV": {"clean": 3.36, "with_it": 3.92}, "largest_move_of_a_slab_atom_Å": 0.25, "wavenumbers_cm-1": "818i 124 137 172 220 267 296 360 401 414 518 530 587 616 772 821 878 931 971 1020 1085 1152 1214 1225 1310 1389 1419 1475 2899 2918 2974 2982 3057", "structure_Å": "C1 0.00 0.00 2.21; H2 0.68 0.86 2.32; H3 -0.73 -0.04 3.03; C4 0.63 -1.26 1.84; C5 0.52 -2.45 2.60; H6 0.42 -2.30 3.69; C7 0.52 -3.77 2.10; C8 0.97 -4.86 2.83; H9 2.43 -5.37 1.93; H10 0.63 -5.88 2.60; H11 1.42 -4.75 3.83; Al(s) -0.66 0.27 0.25; Al(s) 1.76 -1.40 0.16; Al(s) 0.14 -3.91 0.17; Al(s) 2.64 -5.55 0.21"}}, "run_times": ["a search for a fragment's poses with the learned potential PET-MAD (95 atoms): 716 s on 16 vCPUs (AMD EPYC).", "a search for a step's saddles with the learned potential PET-MAD (95 atoms): 785 s on 16 vCPUs (AMD EPYC).", "rev-vdW-DF2 search for a saddle and its ends in our DFT code, with the learned potential PET-MAD choosing the steps, 2 runs (95 atoms): 499 to 1,246 s each on 16 vCPUs (AMD EPYC).", "rev-vdW-DF2 relaxation of a slab in our DFT code (84 atoms): 28 s on 16 vCPUs (AMD EPYC).", "rev-vdW-DF2 single point on a slab in our DFT code, with a search for lower electronic states, 3 runs (84 to 95 atoms): 19 to 403 s each on 16 vCPUs (AMD EPYC).", "r²SCAN+rVV10 single point on a slab in our DFT code, with a search for lower electronic states, 2 runs (84 to 95 atoms): 89 to 279 s each on 16 vCPUs (AMD EPYC, Intel Xeon).", "optB88-vdW single point on a slab in our DFT code, with a search for lower electronic states, 2 runs (84 to 95 atoms): 42 to 92 s each on 16 vCPUs (AMD EPYC).", "RPBE single point on a slab in our DFT code, with a search for lower electronic states, 2 runs (84 to 95 atoms): 21 to 65 s each on 16 vCPUs (AMD EPYC, Intel Xeon).", "searches for saddles and their ends with a learned potential, and not DFT (95 atoms): 17 s on one shared H100.", "rev-vdW-DF2 force constants of an adsorbate by finite differences in our DFT code, 2 runs (95 atoms): 502 to 962 s each on 16 vCPUs (AMD EPYC)."]}